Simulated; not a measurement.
{"formula": "Nb2FePd9", "space_group": "P4/mmm", "property": "magnetic ground state among collinear orders", "method": {"name": "r²SCAN", "program": "dft", "known_error": "On metals of V to Ni other than oxides and halides in our tests, it told rightly whether a magnet has a net moment or is an antiferromagnet in 82 of 96, made strong magnets' net moments 14% too large on average, and gave moments to 13 of 22 that have no magnetic order. Its competing phases and elements may have used any of our builds. Put on one zero, their energies agreed within 0.13 meV per atom in nine of ten, but about one magnetic run in fifty ended in another state."}, "notes": ["The moments are spins alone, and a site's is that within a sphere whose radius is about 0.4 of its atom's shortest bond.", "A label such as Pd4 counts that element's sites, in the structure's order.", "r²SCAN puts the magnetic metals Cr, Fe and Co too low in energy beside many of their compounds, so one that has been made can seem unstable, most of all where that element is among its competing phases.", "Plain r²SCAN's moments in the antiferromagnetic metals that we tested were about right where the measured ones are large, but 1 to 2 μB too high where those are about 2 μB or less. Plain r²SCAN also gives moments, small or large, to many metals that have no magnetic order."], "caution": "Some of these results are doubtful; see the notes after them.", "structure": {"cell": {"a": 3.92, "c": 11.749}, "sites": [["Nb", "2g", 0, 0, 0.3249], ["Fe", "1a", 0, 0, 0], ["Pd", "1c", 0.5, 0.5, 0], ["Pd", "2e", 0, 0.5, 0.5], ["Pd", "2h", 0.5, 0.5, 0.3354], ["Pd", "4i", 0, 0.5, 0.1676]], "relaxed_in": "r²SCAN", "starting_structure": "a calculated one from the Alexandria database"}, "values": {"magnetic_order": "antiferromagnetic", "kind_of_order_is_decided_in_this_method": true, "net_moment_μB_per_formula_unit": 0.0, "site_moments_μB": {"Nb": [0.05, -0.05], "Fe": [3.47, -3.47], "Pd4": [0.04, -0.04, 0.0]}, "list_of_orders_from_another_structure_or_filling": [{"order": "the ground state's order (spins opposed in half of the Fe–Fe pairs at 3.91 Å and all at 11.80 Å)", "energy_meV_per_magnetic_atom": -130}, {"order": "spins opposed in half of the Fe–Fe pairs at 3.91 Å and none at 11.80 Å", "energy_meV_per_magnetic_atom": -130}, {"order": "parallel spins", "energy_meV_per_magnetic_atom": 0}, {"order": "spins opposed in all of the Fe–Fe pairs at 3.91 Å and all at 11.80 Å", "energy_meV_per_magnetic_atom": 0.0}]}, "ground_state": {"method": "r²SCAN", "program": "dft", "energy_above_hull_meV_per_atom": 27}, "notes_on_the_results": {"notes": ["By their coarse meshes of k-points, the list's energies can be several meV off.", "Spins are opposed in half of the Fe–Fe pairs at 3.92 Å and in all at 5.54 Å. The spins form alternating (101) layers, 3.7 Å apart.", "This is the lowest state found from seven collinear starts. The list's distances and energies, per Fe, are from rougher runs with fewer k-points, on the structure to which parallel spins first relaxed. With the two compared states relaxed and with the full k-points, this state lies 34 meV per Fe below parallel spins. The list leaves out further states, from +1.9 up.", "Parallel spins gain 61 meV per Fe by a distortion that changes the crystal's symmetry, to which an opposed order led, and the comparison allows for that.", "In its magnetic order, a distortion strains the crystal by up to 0.4%, which is averaged out in the structure that is given.", "The list is from before parallel spins gained 61 meV per Fe, so its differences hold much of that gain, and aren't couplings of the spins."]}}